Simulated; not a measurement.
{"formula": "BaZn3Al3", "space_group": "P2_1/m", "property": "orbital make-up of the electronic states", "method": {"name": "r²SCAN, with Löwdin's projections of the states", "program": "our DFT code", "known_error": "In our tests on 61 crystals, our DFT code and VASP agreed within 0.05 eV on a centre and 1 point on a share nine times in ten, but another choice of orbitals often changes a share by 10 to 60% of itself, and typically moves a centre by 0.1 eV, or by 0.3 for an early metal's d and 0.7 for a metal's p."}, "notes": ["Our DFT code projects the states on free atoms' orbitals, made orthogonal by Löwdin's method, and our own script averages over energy, so counts and shares are approximate.", "A shell's centre is the mean energy of the middle 80% of its filled states, over all its element's atoms, and its marks are the means around their 10% and 90% points. Its count includes its share of the bonds, so a formally empty shell has one too.", "In our tests against measurement (in arXiv:1505.05245 and arXiv:2007.11150), r²SCAN put the d states of Zn and Cd 1.6 to 3.2 eV too high.", "Energies are from the Fermi level, and states are counted down to −17 eV. A shell may have gaps between its marks, so its centre is a mean and needn't be a level. Weight in a distant band can pull a mark far out, and the centre too.", "Densities of states are of both spins, and are converged to about 5%, except beside narrow peaks and in dips. Those at the Fermi level are averaged over about 0.1 eV, so beside a steep edge they take in its tail.", "The rest of the states lies in shells that aren't named, such as most elements' outer s, or in no orbital, as between the atoms. Most metals' empty p shells aren't projected on, so their neighbours' counts and shares take in part of that weight.", "The empty d shell of Ba is projected on for the shares, and not for the counts.", "The d shell of Ba is wide enough to take in part of the neighbours' states, so its weight at the Fermi level can be too high.", "These states are calculated without spin–orbit coupling, which would split Ba 5p."], "structure": {"cell": {"a": 7.866, "b": 4.547, "c": 8.99, "beta": 115.14}, "sites": [["Ba", "2e", 0.0733, 0.25, 0.3271], ["Zn", "2e", 0.3076, 0.25, 0.7454], ["Zn", "2e", 0.584, 0.25, 0.3351], ["Zn", "2e", 0.8408, 0.25, 0.9031], ["Al", "2e", 0.2246, 0.25, 0.9926], ["Al", "2e", 0.559, 0.25, 0.616], ["Al", "2e", 0.6097, 0.25, 0.0586]], "relaxed_in": "r²SCAN", "starting_structure": "a calculated one from the Alexandria database"}, "values": {"filled_shells": {"Ba 5p": {"electrons_per_atom": 6.0, "centre_eV": -13.75, "lower_mark_eV": -13.9, "upper_mark_eV": -13.1}, "Zn 3d": {"electrons_per_atom": 9.9, "centre_eV": -7.72, "lower_mark_eV": -8.1, "upper_mark_eV": -7.4}, "Al 3p": {"electrons_per_atom": 2.8, "centre_eV": -3.4, "lower_mark_eV": -7.9, "upper_mark_eV": -0.7}}, "states_at_the_fermi_level_per_eV_per_atom": 0.32, "mean_states_per_eV_per_atom_in_ranges_from_the_fermi_level": {"−1.5 to 0 eV": 0.38, "−0.3 to 0 eV": 0.33, "0 to 0.3 eV": 0.32, "0 to 1.5 eV": 0.38}, "shares_at_the_fermi_level_percent": {"Al 3p": 39, "Ba 5d": 26, "Zn 3d": 1, "the rest": 33}, "states_at_the_fermi_level_per_eV_per_atom_of_its_element": {"Ba 5d": 0.59, "Zn 3d": 0.009, "Al 3p": 0.29}}, "ground_state": {"method": "r²SCAN", "program": "our DFT code", "energy_above_hull_meV_per_atom": 89, "magnetic_order": "none"}, "notes_on_the_results": {"notes": ["Within 1.5 eV of the Fermi level the density of states, per eV and atom and averaged over about 0.1 eV, is highest (0.50) at −1.20 eV. Within 1.5 eV of the Fermi level it is lowest (0.30) at +0.05 eV."]}, "run_times": {"this_property": ["Our DFT code, r²SCAN single point with density of states, 2 runs (14 atoms, 200 k-points, 1,080-point k-mesh for the density of states): 51 to 59 s each on 16 vCPUs (Intel Xeon).", "Of these, the runs added for the analysis of the shells (methods run: r²SCAN) used 14 vCPU-minutes.", "Of these, the runs added for the analysis of the Fermi level (methods run: r²SCAN) used 16 vCPU-minutes.", "A calculation may also rest on runs that weren't added for it."]}}